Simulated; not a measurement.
{"formula": "K2In2Te3", "space_group": "C2/m", "property": "Bader charges", "method": {"name": "r²SCAN+rVV10, with Bader's analysis of the density", "program": "our DFT code", "known_error": "In our tests on over 100 crystals, our DFT code's and VASP's mean charges of an element differed by 0.01 e in the median, and by about 0.3 e at most, in perchlorates, where our DFT code's match a calculation with all the electrons."}, "notes": ["A Bader charge is not an oxidation state: in a salt it's usually smaller, and in an alloy it also counts how the atoms share the space.", "Our own script averages the atoms' charges, and gives any maximum of the density on a bond between two like atoms of a non-metal or metalloid to those atoms.", "The values leave out spin–orbit coupling.", "The remaining notes are on the crystal's structure and ground state.", "The gap in r²SCAN+rVV10 is typically 20 to 30% too narrow, by our tests."], "values": {"mean_charges_e": {"K": 0.8, "In": 0.6, "Te": -0.93}, "mean_basin_volumes_Å3": {"K": 23.1, "In": 27.8, "Te": 52.9}}, "structure": {"cell": {"a": 7.885, "b": 13.646, "c": 10.042, "beta": 105.11}, "sites": [["K", "2a", 0, 0, 0], ["K", "2d", 0, 0.5, 0.5], ["K", "4g", 0, 0.3356, 0], ["In", "8j", 0.0472, 0.1671, 0.6427], ["Te", "4i", 0.2511, 0, 0.7571], ["Te", "8j", 0.2462, 0.1672, 0.2408]], "relaxed_in": "r²SCAN+rVV10", "starting_structure": "a calculated one, made by putting other elements into a structure from the Materials Project or the Crystallography Open Database and relaxing it with the learned potential PET-OMat"}, "ground_state": {"method": "r²SCAN+rVV10", "program": "our DFT code", "energy_above_hull_meV_per_atom": 0, "magnetic_order": "none"}, "run_times": {"this_property": ["Our DFT code, r²SCAN+rVV10 single point with Bader charges (14 atoms, 96 k-points): 23 s on 16 vCPUs (Intel Xeon)."]}}